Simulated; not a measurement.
{"formula": "BaTiSe3", "space_group": "C222_1", "property": "plasma frequency and Fermi velocity", "method": {"name": "r²SCAN+rVV10", "program": "The DFT code and BoltzTraP2 26.3.1", "known_error": "In our tests on 28 metals, its plasma frequencies missed the measured ones by 13% in the median and were mostly too high, most of all in the magnets Fe and FeSn, at 1.7 and 2.6 times the measured."}, "notes": ["The sums over the Fermi surface are at 300 K, without spin–orbit coupling. The plasma frequency is Drude's, unscreened. All electrons are taken to have one mean free path λ, which isn't calculated. Correlations that make electrons heavier are left out."], "caution": "Some of these results are doubtful; see the notes after them.", "values": {"plasma_frequency_eV": 0.67, "rms_fermi_velocity_1e5_m_per_s": 2.94, "resistivity_times_mean_free_path_1e-16_ohm_m2": 334, "lowest_plasma_frequency_eV": 0.58, "highest_plasma_frequency_eV": 0.82, "resistivity_times_mean_free_path_along_best_axis_1e-16_ohm_m2": 237, "resistivity_times_mean_free_path_along_worst_axis_1e-16_ohm_m2": 420}, "structure": {"cell": {"a": 7.054, "b": 12.184, "c": 6.006}, "sites": [["Ba", "4b", 0, 0.1708, 0.25], ["Ti", "4a", 0.5442, 0, 0], ["Se", "4b", 0, 0.6671, 0.25], ["Se", "8c", 0.2441, 0.0839, 0.7658]], "relaxed_in": "r²SCAN+rVV10", "starting_structure": "a calculated one from the Open Quantum Materials Database"}, "ground_state": {"method": "r²SCAN+rVV10", "program": "dft", "energy_above_hull_meV_per_atom": 0, "magnetic_order": "none"}, "notes_on_the_results": {"notes": ["The plasma frequency is 0.82 eV along c, 0.58 along a and 0.58 along b, with a root mean square of 0.67. On their own k-mesh, these sums have 0.052 states per eV and atom at the Fermi level.", "The resistivity times λ is 237 × 10⁻¹⁶ Ω m² along c, 419 along a and 420 along b, with a harmonic mean of 334.", "A check of the slopes at some points suggests that the interpolation makes the plasma frequency about 5% too low.", "In this method it has few carriers, whose number rests on a slight overlap of the bands, so these figures are only rough.", "The remaining notes are on the crystal's structure and ground state.", "The ground state's bands, in r²SCAN+rVV10, touch or overlap only slightly, and that functional can close a real gap."]}, "run_times": {"this_property": ["r²SCAN+rVV10 single point with band energies, 24 runs (10 atoms, 192 k-points): from 19 s (bands at 320 k-points) to 5.0 min (bands at 1,774 k-points) on 16 vCPUs, summing to 33 min.", "BoltzTraP2, band interpolation and Boltzmann transport, 5 runs (10 atoms, 5 bands): from 3 s (58 irreducible k-points) to 30 s (2,448 irreducible k-points) on 4 vCPUs (AMD EPYC), summing to 44 s.", "BoltzTraP2, band interpolation and Boltzmann transport, 2 runs (10 atoms, 5 bands): 2.2 min (6,842 irreducible k-points) and 12 min (14,190 irreducible k-points) on 32 vCPUs (AMD EPYC).", "Together these used 17 vCPU-hours."]}}